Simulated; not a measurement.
{"formula": "RbNaReH9", "space_group": "Pnma", "property": "electric field gradients and quadrupole couplings", "method": {"name": "r²SCAN", "program": "dft", "known_error": "In our tests on 74 crystals, 83 quadrupole couplings of various elements lay typically 10% from the measured ones, and within 25% four times in five, though small ones can be far off."}, "notes": ["The gradients are for atoms at rest. Vzz is the tensor's principal value of largest size. A coupling is the size of eQVzz/h, for the isotope's tabulated quadrupole moment Q (Stone, IAEA, INDC(NDS)-0833, 2021). A site's number counts its element's sites in the structure's order. The gradients are calculated with harder PAW data than usual, which can change the gradients at elements other than Re by about a tenth.", "Spin–orbit coupling is left out, which can move the gradients at and beside Re. In our tests it moved some heavy elements' by next to nothing, and Bi's in Bi₂Se₃ by over half.", "Our tests had no ²H.", "The remaining notes are on the crystal's structure and ground state.", "The gap in r²SCAN is typically 20 to 30% too narrow, by our tests.", "With spin–orbit coupling a gap in r²SCAN is usually too narrow, so it needn't be nearer the real one than the gap without."], "values": {"sites": {"Rb": {"Vzz_1e21_V_per_m2": 2.02, "asymmetry": 0.51, "isotope": "87Rb", "quadrupole_coupling_size_MHz": 6.53, "highest_NQR_line_MHz": 3.4}, "Na": {"Vzz_1e21_V_per_m2": -0.142, "asymmetry": 0.77, "isotope": "23Na", "quadrupole_coupling_size_MHz": 0.358, "highest_NQR_line_MHz": 0.196}, "Re": {"Vzz_1e21_V_per_m2": -3.43, "asymmetry": 0.31, "Vzz_axis": "at 20° to the line to its nearest atom, an H", "isotope": "187Re", "quadrupole_coupling_size_MHz": 161, "highest_NQR_line_MHz": 47.4}, "H1": {"Vzz_1e21_V_per_m2": 1.27, "asymmetry": 0.07, "isotope": "2H", "quadrupole_coupling_size_MHz": 0.088, "highest_NQR_line_MHz": 0.067}, "H2": {"Vzz_1e21_V_per_m2": 1.25, "asymmetry": 0.07, "isotope": "2H", "quadrupole_coupling_size_MHz": 0.086, "highest_NQR_line_MHz": 0.066}, "H3": {"Vzz_1e21_V_per_m2": 1.29, "asymmetry": 0.07, "isotope": "2H", "quadrupole_coupling_size_MHz": 0.089, "highest_NQR_line_MHz": 0.069}, "H4": {"Vzz_1e21_V_per_m2": 1.17, "asymmetry": 0.05, "isotope": "2H", "quadrupole_coupling_size_MHz": 0.081, "highest_NQR_line_MHz": 0.062}, "H5": {"Vzz_1e21_V_per_m2": 1.19, "asymmetry": 0.06, "isotope": "2H", "quadrupole_coupling_size_MHz": 0.082, "highest_NQR_line_MHz": 0.063}, "H6": {"Vzz_1e21_V_per_m2": 1.18, "asymmetry": 0.02, "isotope": "2H", "quadrupole_coupling_size_MHz": 0.082, "highest_NQR_line_MHz": 0.062}}}, "structure": {"cell": {"a": 9.413, "b": 5.567, "c": 10.081}, "sites": [["Rb", "4c", 0.021, 0.25, 0.1751], ["Na", "4c", 0.1347, 0.25, 0.5764], ["Re", "4c", 0.279, 0.25, 0.8852], ["H", "4c", 0.1029, 0.25, 0.8654], ["H", "4c", 0.3392, 0.25, 0.042], ["H", "4c", 0.3869, 0.25, 0.755], ["H", "8d", 0.0926, 0.5377, 0.4016], ["H", "8d", 0.2008, 0.0271, 0.9739], ["H", "8d", 0.2315, 0.0373, 0.7734]], "relaxed_in": "r²SCAN", "starting_structure": "a guess, made by putting other elements into another crystal's structure, and relaxing or resizing it with learned potentials"}, "ground_state": {"method": "r²SCAN", "program": "dft", "energy_above_hull_meV_per_atom": 0, "magnetic_order": "none"}, "notes_on_the_results": {"notes": ["By Löwdin's projections, Re's d orbitals hold 6.11 electrons, and dxy + dx²−y² − (dxz + dyz)/2 − dz² is −0.02, with z along the axis of Vzz. These counts move charge from anions to cations, so they compare only between sites with like neighbours, and to about 0.03 electron. A positive imbalance makes Vzz more positive, but uneven p orbitals, which aren't counted, often outweigh it."]}, "run_times": {"this_property": ["r²SCAN single point with electric field gradients (48 atoms, 90 k-points, 800 eV cutoff): 47 s on 16 vCPUs (Intel Xeon).", "r²SCAN single point (48 atoms, 90 k-points): 9 s on 16 vCPUs (AMD EPYC).", "Together these used 15 vCPU-minutes."]}}